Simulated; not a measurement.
{"formula": "Na6InSn2", "space_group": "R-3m", "property": "optical response and colour of a metal", "method": {"name": "r²SCAN", "program": "dft", "known_error": "In our tests on 21 metals, its reflectance near 633 nm missed the measured one by 4 percentage points in the median, but by 19 to 28 in copper, TiN and AuAl₂, and in an earlier test by 38 in VN."}, "notes": ["The spectrum is that of independent particles, without local fields or spin–orbit coupling. The free electrons' damping isn't calculated, but taken as 0.1 eV. The transitions between bands are smeared by 0.1 eV, and their lifetimes, which would smooth peaks and dips, are left out.", "A reflectance is a flat surface's at normal incidence, and the colour is that of its mirror reflection in daylight. They and ε are means over polarisations. The film is free-standing and has that mean ε, and the sunlight is AM1.5G. The sphere is far smaller than the wavelength, and a value for a range is a mean over photon energy.", "The lowest plasmon is taken as the first energy at which ε₁ rises through zero with an ε₂ under 2, or under 5 if that zero is sharp. The strongest peak of energy loss can lie far higher. Over 8 eV ε₁ often grazes zero, so the plasmon can be many eV wide, and another zero could have counted. Its energy hasn't been tested against measurement."], "structure": {"cell": {"a": 5.49, "c": 30.697}, "sites": [["Na", "6c", 0, 0, 0.1935], ["Na", "6c", 0, 0, 0.2964], ["Na", "6c", 0, 0, 0.418], ["In", "3a", 0, 0, 0], ["Sn", "6c", 0, 0, 0.0907]], "relaxed_in": "r²SCAN", "starting_structure": "a calculated one from the Alexandria database"}, "values": {"unscreened_plasma_energy_of_free_electrons_eV": 2.19, "polarisation_of_plasmon_and_onset": "none, as they are those of the mean ε", "lowest_plasmon_eV": 9.49, "interband_onset_eV": null, "reflectance_percent": {"450 nm": 57, "550 nm": 45, "633 nm": 43, "650 nm": 43}, "permittivity_at_633_nm": {"ε1": 1.9, "ε2": 12}, "interband_ε2": {"0.5 eV": 9.6, "0.75 eV": 10, "1 eV": 9.8, "1.25 eV": 12, "1.5 eV": 20, "2 eV": 12, "3 eV": 13, "5 eV": 2.7}, "colour_CIELAB": {"L*": 74, "a*": 2, "b*": -11, "C*": 11}, "sunlight_absorbed_by_an_opaque_piece_percent": 56, "daylight_through_a_10_nm_film_percent": 35, "width_of_hyperbolic_range_eV": 0.0, "absorption_of_a_small_sphere_in_water_um2_per_um3": {"400 to 700 nm": 11, "700 to 1350 nm": 5.4}, "mean_interband_ε2_from_800_to_2500_nm": 12}, "ground_state": {"method": "r²SCAN", "program": "dft", "energy_above_hull_meV_per_atom": 19, "magnetic_order": "none"}, "notes_on_the_results": {"notes": ["The free electrons' plasma energy is 2.19 eV (2.1 across c and 2.3 along c). The mean ε₁ first rises through zero at 0.52 eV, but with an ε₂ of 13 that is too damped to count as a plasmon. The lowest zero that is sharp, or has little loss, is the plasmon at 9.49 eV.", "Up to 8 eV, the mean ε₂ of the transitions between bands has local peaks of 24 at 1.6 eV and 19 at 2.8 eV. It is already over 1 at 0.3 eV, the lowest energy that is looked at, so no onset is given. A clear window, in which it stays under 1 just above the plasmon, is looked for only where the plasmon lies under 5 eV.", "At 633 nm, by axis, ε is 10 + 4.5i across c and −15 + 27i along c. Depending on the polarisation, it reflects 30% across c and 70% along c, a contrast of 40 points.", "Between 0.5 and 5 eV, a small sphere of it in water absorbs with its most prominent peak at 4.95 eV, where its cross-section for each volume is 265 μm² per μm³ and ε is −3.3 + 0.93i for the polarisation that absorbs most. The sphere's plasmon needs ε₁ near −3.5 and a small ε₂.", "From 1.63 eV to 2.86 eV, ε₁ is negative for one polarisation and positive for another, and that is the widest of several such stretches. But to count as hyperbolic it has to be larger in size than ε₂ in both, and no such range is 0.05 eV wide. Within that stretch it comes nearest at 2.53 eV, where ε is 13 + 14i across c and −13 + 15i along c."]}, "run_times": {"this_property": ["r²SCAN single point with independent-particle optics (9 atoms, 256 k-points, 121 bands, k·p interpolation between the k-points): 52 s on 4 vCPUs (Intel Xeon)."]}}